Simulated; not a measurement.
{"formula": "Mo2Ga2Al7", "space_group": "C2/m", "property": "optical response and colour of a metal", "method": {"name": "r²SCAN", "program": "dft", "known_error": "In our tests on 21 metals, its reflectance near 633 nm missed the measured one by 4 percentage points in the median, but by 19 to 28 in copper, TiN and AuAl₂, and in an earlier test by 38 in VN."}, "notes": ["The spectrum is that of independent particles, without local fields or spin–orbit coupling. The free electrons' damping isn't calculated, but taken as 0.1 eV. The transitions between bands are smeared by 0.1 eV, and their lifetimes, which would smooth peaks and dips, are left out.", "A reflectance is a flat surface's at normal incidence, and the colour is that of its mirror reflection in daylight. They and ε are means over polarisations. The film is free-standing and has that mean ε, and the sunlight is AM1.5G. The sphere is far smaller than the wavelength, and a value for a range is a mean over photon energy.", "The lowest plasmon is taken as the first energy at which ε₁ rises through zero with an ε₂ under 2, or under 5 if that zero is sharp. The strongest peak of energy loss can lie far higher. Over 8 eV ε₁ often grazes zero, so the plasmon can be many eV wide, and another zero could have counted. Its energy hasn't been tested against measurement."], "structure": {"cell": {"a": 6.999, "b": 8.189, "c": 6.518, "beta": 110.03}, "sites": [["Mo", "4i", 0.3902, 0, 0.6997], ["Ga", "4g", 0, 0.2657, 0], ["Al", "2c", 0, 0, 0.5], ["Al", "4i", 0.2079, 0, 0.9867], ["Al", "8j", 0.1901, 0.3038, 0.6586]], "relaxed_in": "r²SCAN", "starting_structure": "a calculated one from the Alexandria database"}, "values": {"unscreened_plasma_energy_of_free_electrons_eV": 3.2, "least_unscreened_plasma_energy_over_polarisations_eV": 1.93, "polarisation_of_plasmon_and_onset": "in the direction in which the crystal conducts best", "lowest_plasmon_eV": 17.3, "interband_onset_eV": null, "reflectance_percent": {"450 nm": 50, "550 nm": 51, "633 nm": 48, "650 nm": 49}, "permittivity_at_633_nm": {"ε1": 13, "ε2": 19}, "interband_ε2": {"0.5 eV": 36, "0.75 eV": 20, "1 eV": 16, "1.25 eV": 20, "1.5 eV": 20, "2 eV": 18, "3 eV": 21, "5 eV": 18}, "colour_CIELAB": {"L*": 76, "a*": -3, "b*": 0, "C*": 3}, "sunlight_absorbed_by_an_opaque_piece_percent": 49, "daylight_through_a_10_nm_film_percent": 20, "width_of_hyperbolic_range_eV": 0.0, "absorption_of_a_small_sphere_in_water_um2_per_um3": {"400 to 700 nm": 8.5, "700 to 1350 nm": 3.8}, "mean_interband_ε2_from_800_to_2500_nm": 21}, "ground_state": {"method": "r²SCAN", "program": "dft", "energy_above_hull_meV_per_atom": 91, "magnetic_order": "none"}, "notes_on_the_results": {"notes": ["The free electrons' plasma energy is 3.20 eV (4.0 at 43° from a, 3.3 along b and 1.9 at 23° from c). The plasmon is given for light polarised in the direction in which the crystal conducts best. That polarisation's ε₁ first rises through zero at 0.93 eV, but with an ε₂ of 25 that is too damped to count as a plasmon. The lowest zero that is sharp, or has little loss, is the plasmon at 17.30 eV.", "Up to 8 eV, the mean ε₂ of the transitions between bands has a local peak of 24 at 2.4 eV. For light polarised in the direction in which the crystal conducts best, the ε₂ of the transitions between bands is already over 1 at 0.3 eV, the lowest energy that is looked at, so no onset is given. A clear window, in which it stays under 1 just above the plasmon, is looked for only where the plasmon lies under 5 eV.", "The absorption of a small sphere of it in water has no strong, clear peak between 0.5 and 5 eV, but rises to 28 μm² per μm³ by 5 eV. The sphere's plasmon needs ε₁ near −3.5 and a small ε₂.", "From 3.51 eV to 4.42 eV, ε₁ is negative for one polarisation and positive for another, and that is the widest of several such stretches. But to count as hyperbolic it has to be larger in size than ε₂ in both, and no such range is 0.05 eV wide. Within that stretch it comes nearest at 4.24 eV, where ε is −3.3 + 20i at 12° from a and 3.7 + 23i at 32° from c."]}, "run_times": {"this_property": ["r²SCAN single point with independent-particle optics (11 atoms, 360 k-points, 180-point k-mesh for the optics, 101 bands, k·p interpolation between the k-points): 35 s on 16 vCPUs (AMD EPYC)."]}}